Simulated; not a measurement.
{"formula": "KC2O2N7", "space_group": "P2_1/c", "property": "Bader charges", "method": {"name": "r²SCAN, with Bader's analysis of the density", "program": "our DFT code", "known_error": "In our tests on over 100 crystals, our DFT code's and VASP's mean charges of an element differed by 0.01 e in the median, and by about 0.3 e at most, in perchlorates, where our DFT code's match a calculation with all the electrons."}, "notes": ["Sites are numbered by element in the order of the structure's list, and are given only where an element's atoms differ by 0.05 e or more.", "A Bader charge is not an oxidation state: in a salt it's usually smaller, and in an alloy it also counts how the atoms share the space.", "Our own script averages the atoms' charges, and gives any maximum of the density on a bond between two like atoms of a non-metal or metalloid to those atoms.", "The remaining notes are on the crystal's structure and ground state.", "The gap in r²SCAN is typically 20 to 30% too narrow, by our tests."], "values": {"mean_charges_e": {"K": 0.89, "C": 1.47, "O": -0.51, "N": -0.4}, "charges_of_unlike_sites_e": {"C1": 1.51, "C2": 1.42, "N1": -0.49, "N2": -0.15, "N3": 0.17, "N4": -0.68, "N5": -1.25, "N6": 0.3, "N7": -0.7}, "mean_basin_volumes_Å3": {"K": 20.6, "C": 5.6, "O": 17.1, "N": 14.1}}, "structure": {"cell": {"a": 4.483, "b": 11.649, "c": 13.092, "beta": 98.64}, "sites": [["K", "4e", 0.0964, 0.097, 0.1375], ["C", "4e", 0.1628, 0.2151, 0.8993], ["C", "4e", 0.4313, 0.1641, 0.7952], ["O", "4e", 0.2267, 0.5813, 0.7948], ["O", "4e", 0.4141, 0.7475, 0.8453], ["N", "4e", 0.025, 0.7291, 0.0414], ["N", "4e", 0.1206, 0.6333, 0.0703], ["N", "4e", 0.227, 0.5464, 0.0875], ["N", "4e", 0.2552, 0.1079, 0.9281], ["N", "4e", 0.2654, 0.2449, 0.3157], ["N", "4e", 0.3937, 0.6634, 0.7867], ["N", "4e", 0.4324, 0.075, 0.8592]], "relaxed_in": "r²SCAN", "starting_structure": "a calculated one from the Materials Cloud three-dimensional crystals database, as copied in the data set Massive Atomic Diversity"}, "ground_state": {"method": "r²SCAN", "program": "our DFT code", "energy_above_hull_meV_per_atom": 602, "magnetic_order": "none"}, "notes_on_the_results": {"notes": ["The basins leave out 3% of the cell, where the density is under 0.001 electrons per bohr³."]}, "run_times": {"this_property": ["Our DFT code, r²SCAN single point with Bader charges (48 atoms, 56 k-points): 27 s on 16 vCPUs (Intel Xeon)."]}}